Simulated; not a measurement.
{"formula": "Ti2FePtSb2", "space_group": "I-42d", "property": "Seebeck coefficient against doping and temperature", "of": {"carriers": "holes"}, "method": {"name": "Boltzmann equation at a constant relaxation time, on r²SCAN's bands with spin–orbit coupling", "program": "The DFT code and BoltzTraP2 26.3.1", "known_error": "In our tests on 18 doped crystals with gaps under 1 eV in r²SCAN, it missed 76 measured coefficients by 24 μV/K in the median, and nine in ten by under 100."}, "notes": ["BoltzTraP2 interpolated the bands from 119 k-points that symmetry leaves distinct, and misses further points near the edges by about 3 meV.", "In an intermetallic compound of a transition metal, HSE06 can make the gap far too wide.", "Each mass is that of one parabolic band with as many holes and the same conductivity or Seebeck coefficient. Those are of the holes alone, and count the undoped crystal's own among them.", "The values without an axis are for grains of all orientations side by side.", "While one sign of carrier conducts, the coefficient depends on how the relaxation time changes with energy, and not on its length. The second set of values has scattering in proportion to the density of states, which in doped crystals missed measurements by more, nearly always falling short, and sometimes had the wrong sign.", "Doping only moves the Fermi level in the static crystal's bands, which is crude at 10²¹ per cm³. Phonon drag and polarons are left out, and whether the crystal can be so doped or so heated isn't calculated."], "caution": "Some of these results are doubtful; see the notes after them.", "values": {"net_doping_per_cm3": [1e+18, 1e+19, 1e+20, 1e+21], "seebeck_coefficient_microvolt_per_K": {"300 K": [668, 472, 285, 132], "600 K": [788, 591, 395, 209], "900 K": [197, 602, 443, 250]}, "seebeck_coefficient_with_scattering_by_density_of_states_microvolt_per_K": {"300 K": [497, 302, 134, 59], "600 K": [661, 468, 276, 123], "900 K": [-203, 449, 356, 179]}, "seebeck_coefficient_by_axis_microvolt_per_K": {"a": {"300 K": [685, 488, 299, 137], "600 K": [793, 596, 399, 211], "900 K": [256, 608, 444, 249]}, "c": {"300 K": [611, 415, 233, 104], "600 K": [759, 564, 369, 198], "900 K": [-39, 566, 440, 253]}}, "conductivity_over_relaxation_time_1e18_per_ohm_m_s": {"300 K": [0.017, 0.17, 1.6, 13], "600 K": [0.012, 0.12, 1.2, 11], "900 K": [0.034, 0.11, 1.0, 9.6]}, "conductivity_over_relaxation_time_by_axis_1e18_per_ohm_m_s": {"a": {"300 K": [0.019, 0.19, 1.9, 17], "600 K": [0.016, 0.15, 1.5, 14], "900 K": [0.041, 0.14, 1.3, 12]}, "c": {"300 K": [0.012, 0.11, 0.99, 5.7], "600 K": [0.0059, 0.059, 0.57, 4.8], "900 K": [0.02, 0.048, 0.45, 4.2]}}, "undoped_seebeck_coefficient_microvolt_per_K": {"600 K": -210, "900 K": -20}, "undoped_seebeck_coefficient_with_scattering_by_density_of_states_microvolt_per_K": {"600 K": -609, "900 K": -347}, "undoped_seebeck_coefficient_by_axis_microvolt_per_K": {"a": {"600 K": -112, "900 K": 43}, "c": {"600 K": -500, "900 K": -242}}, "undoped_conductivity_over_relaxation_time_1e18_per_ohm_m_s": {"600 K": 0.0007, "900 K": 0.033}, "undoped_conductivity_over_relaxation_time_by_axis_1e18_per_ohm_m_s": {"a": {"600 K": 0.00079, "900 K": 0.039}, "c": {"600 K": 0.00054, "900 K": 0.022}}, "undoped_carriers_of_each_sign_per_cm3": {"600 K": 2.1e+16, "900 K": 1.5e+18}, "fermi_level_below_the_valence_band_top_eV": {"300 K": [-0.12, -0.06, 0.01, 0.09], "600 K": [-0.32, -0.2, -0.08, 0.05], "900 K": [-0.5, -0.38, -0.2, -0.01]}, "conductivity_mass_in_electron_masses": {"300 K": [1.7, 1.7, 1.8, 2.1], "600 K": [2.3, 2.3, 2.3, 2.5], "900 K": [2.8, 2.8, 2.8, 2.9]}, "seebeck_mass_in_electron_masses": {"300 K": [3.9, 3.9, 4.2, 5.1], "600 K": [4.9, 5.0, 5.0, 5.2], "900 K": [4.9, 4.9, 4.9, 4.9]}, "highest_power_factor_over_relaxation_time_1e10_W_per_m_K2_s": {"300 K": 23, "600 K": 49, "900 K": 60}, "doping_at_that_power_factor_per_cm3": {"300 K": 1e+21, "600 K": 1e+21, "900 K": 1e+21}, "seebeck_coefficient_at_that_power_factor_microvolt_per_K": {"300 K": 132, "600 K": 209, "900 K": 250}, "gap_of_these_bands_eV": 1.0}, "structure": {"cell": {"a": 6.056, "c": 11.966}, "sites": [["Ti", "8d", 0.2374, 0.25, 0.125], ["Fe", "4a", 0, 0, 0], ["Pt", "4b", 0, 0, 0.5], ["Sb", "8d", 0.769, 0.25, 0.125]], "relaxed_in": "r²SCAN", "starting_structure": "a calculated one from the Open Quantum Materials Database"}, "ground_state": {"method": "r²SCAN", "program": "dft", "energy_above_hull_meV_per_atom": 0, "magnetic_order": "none"}, "notes_on_the_results": {"notes": ["The undoped crystal's own electrons and holes change the coefficient by 10 μV/K or more up to 10¹⁹ per cm³ at 900 K, and the second set's often at heavier doping and lower temperature too. Those values hang on the gap, and on giving electrons and holes the same relaxation time. HSE06 gives these bands a gap of 1.55 eV.", "The bands have a gap of 1.00 eV, against a gap of 1.05 eV without spin–orbit coupling.", "Within 0.3 eV of their top, the valence bands have maxima at Γ (one valley), at the zone-boundary point k = (0.5, 0.5, 0) (2 valleys, 0.03 eV lower), at the zone-boundary point k = (0.5, 0.5, 0) (2 valleys, 0.05 eV lower), at the zone-boundary point k = (0.5, 0.5, 0.5) (2 valleys, in one spin–orbit branch, 0.11 eV lower) and further off at other points. Here k is in the reciprocal axes of the conventional cell. Valleys with a barrier of under 15 meV between them count as one. Where the coupling parts the spins, a valley that is named for a point may lie beside it.", "The undoped values hang on the gap, and the coefficient above all on the assumption that electrons and holes have the same relaxation time. At 600 K they hold only for a perfect crystal, since a real one's defects can outnumber so few carriers. At 300 K the gap is too wide for the sums to give them.", "The highest power factor is sought among the dopings of 10¹⁷ to 10²¹ per cm³ that give the coefficient the carriers' own sign, and leave the Fermi level within 0.5 eV of the gap. At 300, 600 and 900 K it is still rising at one of those limits.", "The remaining notes are on the crystal's structure and ground state.", "Without spin–orbit coupling, a narrow gap in r²SCAN of a compound of Sb, Te, Hg or Tl can be too wide as well as too narrow."]}, "run_times": {"this_property": ["r²SCAN+SOC single point with band energies, 3 runs (12 atoms, 75 k-points): from 18 s (bands at 19 k-points) to 65 s (bands at 109 k-points) on 16 vCPUs, summing to 1.8 min.", "BoltzTraP2, band interpolation and Boltzmann transport (12 atoms, 44 bands, 119 irreducible k-points): 13 s on 4 vCPUs (Intel Xeon).", "BoltzTraP2, band interpolation and search for valleys (12 atoms, 44 bands, 119 irreducible k-points): 4 s on 4 vCPUs (Intel Xeon).", "Together these used 30 vCPU-minutes."]}}